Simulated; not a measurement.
{"series": "Exchange of OtBu in M(OtBu)4 with H2O, in the gas", "what_changes": "the central atom, M", "about": "These values are gathered from the members' own records, and the series may have further members that aren't given here. A pair of members is compared in the methods that have both. The methods disagree on it if two put it in opposite orders, each by more than any stated margin, and it's otherwise too close to tell if one is within that margin. Signs are counted likewise. A percentage is null where the mean size is within the margin. Agreement between methods doesn't show that they're right.", "quantities": [{"quantity": "the reaction's enthalpy at 298 K, in kJ/mol", "methods_and_checks": ["Single points, in Gaussian bases, on PBE0-D3(BJ) structures, with shared vibrational and spin–orbit terms. CCSD(T) is in a triple-zeta basis, with MP2's correction to quadruple zeta. A member may never have been made. The check that follows covers only the members that are marked as within it. On 30 measured exchange enthalpies (nearly all the mean, per ligand, of replacing all of a centre's halides, methyls or hydrides with HF or water), ωB97M-V is off by a mean of 5 kJ/mol (11%), and passes the marks that were set beforehand."], "members": [{"member": "Ti(OtBu)4", "ωB97M-V": 18.0, "PBE0-D3(BJ)": 19.4, "r²SCAN-D4": 17.7, "ωB97M(2)": 21.9}, {"member": "Zr(OtBu)4", "ωB97M-V": 14.8, "PBE0-D3(BJ)": 17.2, "r²SCAN-D4": 15.0, "ωB97M(2)": 18.5}, {"member": "Hf(OtBu)4", "ωB97M-V": 14.0, "PBE0-D3(BJ)": 15.4, "r²SCAN-D4": 13.3, "ωB97M(2)": 18.3}, {"member": "V(OtBu)4", "ωB97M-V": 21.8, "PBE0-D3(BJ)": 21.4, "r²SCAN-D4": 20.7, "ωB97M(2)": 26.2}, {"member": "Si(OtBu)4", "ωB97M-V": 11.8, "PBE0-D3(BJ)": 8.2, "r²SCAN-D4": 6.3, "ωB97M(2)": 9.0}, {"member": "Ge(OtBu)4", "ωB97M-V": 10.7, "PBE0-D3(BJ)": 6.6, "r²SCAN-D4": 5.5, "ωB97M(2)": 9.3}, {"member": "Sn(OtBu)4", "ωB97M-V": 12.5, "PBE0-D3(BJ)": 9.6, "r²SCAN-D4": 8.6, "ωB97M(2)": 12.2}], "agreement": {"margin": 4.0, "all methods": {"on_each_member's_sign": {"agree": 7, "disagree": 0}, "on_each_pair's_order": {"agree": 9, "disagree": 0, "too_close_to_tell": 12}}, "PBE0-D3(BJ) against ωB97M-V": {"on_each_member's_sign": {"agree": 7, "disagree": 0}, "on_each_pair's_order": {"agree": 9, "disagree": 0, "too_close_to_tell": 12}, "mean_difference": -0.829, "mean_absolute_difference_as_percent_of_the_mean_size": 15.6, "mean_absolute_difference_in_changes_between_members_as_percent_of_their_mean_size": 70.4}, "r²SCAN-D4 against ωB97M-V": {"on_each_member's_sign": {"agree": 7, "disagree": 0}, "on_each_pair's_order": {"agree": 9, "disagree": 0, "too_close_to_tell": 12}, "mean_difference": -2.36, "mean_absolute_difference_as_percent_of_the_mean_size": 16.3, "mean_absolute_difference_in_changes_between_members_as_percent_of_their_mean_size": 62.7}, "ωB97M(2) against ωB97M-V": {"on_each_member's_sign": {"agree": 7, "disagree": 0}, "on_each_pair's_order": {"agree": 9, "disagree": 0, "too_close_to_tell": 12}, "mean_difference": 1.69, "mean_absolute_difference_as_percent_of_the_mean_size": 20.1, "mean_absolute_difference_in_changes_between_members_as_percent_of_their_mean_size": 77.5}}}, {"quantity": "the saddle point's enthalpy over the separate reactants at 298 K, in kJ/mol", "methods_and_checks": ["Single points, in Gaussian bases, on PBE0-D3(BJ) structures, with shared vibrational and spin–orbit terms. CCSD(T) is in a triple-zeta basis, with MP2's correction to quadruple zeta. A member may never have been made. The check that follows covers only the members that are marked as within it. A check on 9 measured activation energies (of β-hydride elimination from alkyls of B, Al and Ga, and of the decay of SiH4, Si2H6 and GeH4) missed its marks, as only 5 gave a saddle in PBE0. With ωB97M-V added for such saddles, 9 of the same cases give one, and ωB97M-V is off by a mean of 10 kJ/mol (6.3%), and most on Si2H6, whose saddle lies under its products. Its changes between like molecules are 83% off, and too few are clear for a verdict. Any complex of the two reactants isn't calculated here. Where a Lewis acid meets a base such as NH3 or H2O, the barrier from their complex can be higher by 100 kJ/mol or more."], "members": [{"member": "Ti(OtBu)4", "ωB97M-V": 21.6, "PBE0-D3(BJ)": 21.8, "r²SCAN-D4": 14.0, "ωB97M(2)": 23.1}, {"member": "Zr(OtBu)4", "note": "The saddle lies below the separate reactants, which first bind to each other. In enthalpy the saddle lies below the separate products, so parting those takes more than this barrier.", "ωB97M-V": -13.2, "PBE0-D3(BJ)": -13.1, "r²SCAN-D4": -21.6, "ωB97M(2)": -8.2}, {"member": "Hf(OtBu)4", "note": "The saddle lies below the separate reactants, which first bind to each other. In enthalpy the saddle lies below the separate products, so parting those takes more than this barrier.", "ωB97M-V": -16.2, "PBE0-D3(BJ)": -13.9, "r²SCAN-D4": -20.0, "ωB97M(2)": -11.7}, {"member": "V(OtBu)4", "ωB97M-V": 41.1, "PBE0-D3(BJ)": 40.6, "r²SCAN-D4": 32.7, "ωB97M(2)": 40.6}, {"member": "Si(OtBu)4", "ωB97M-V": 125.3, "PBE0-D3(BJ)": 122.2, "r²SCAN-D4": 117.8, "ωB97M(2)": 129.9}, {"member": "Ge(OtBu)4", "ωB97M-V": 82.5, "PBE0-D3(BJ)": 78.2, "r²SCAN-D4": 68.4, "ωB97M(2)": 86.7}, {"member": "Sn(OtBu)4", "note": "In enthalpy the saddle lies below the separate products, so parting those takes more than this barrier.", "ωB97M-V": 9.2, "PBE0-D3(BJ)": 4.8, "r²SCAN-D4": -4.5, "ωB97M(2)": 13.1}], "agreement": {"margin": 4.0, "all methods": {"on_each_member's_sign": {"agree": 6, "disagree": 1}, "on_each_pair's_order": {"agree": 20, "disagree": 0, "too_close_to_tell": 1}}, "PBE0-D3(BJ) against ωB97M-V": {"on_each_member's_sign": {"agree": 7, "disagree": 0}, "on_each_pair's_order": {"agree": 20, "disagree": 0, "too_close_to_tell": 1}, "mean_difference": -1.39, "mean_absolute_difference_as_percent_of_the_mean_size": 4.8, "mean_absolute_difference_in_changes_between_members_as_percent_of_their_mean_size": 5.0}, "r²SCAN-D4 against ωB97M-V": {"on_each_member's_sign": {"agree": 6, "disagree": 1}, "on_each_pair's_order": {"agree": 20, "disagree": 0, "too_close_to_tell": 1}, "mean_difference": -9.07, "mean_absolute_difference_as_percent_of_the_mean_size": 20.5, "mean_absolute_difference_in_changes_between_members_as_percent_of_their_mean_size": 6.8}, "ωB97M(2) against ωB97M-V": {"on_each_member's_sign": {"agree": 7, "disagree": 0}, "on_each_pair's_order": {"agree": 20, "disagree": 0, "too_close_to_tell": 1}, "mean_difference": 3.31, "mean_absolute_difference_as_percent_of_the_mean_size": 7.8, "mean_absolute_difference_in_changes_between_members_as_percent_of_their_mean_size": 3.6}}}]}